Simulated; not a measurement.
{"formula": "MoCo", "space_group": "R-3m", "property": "magnetocrystalline anisotropy and orbital moments", "method": {"name": "r²SCAN with spin–orbit coupling, in the projected form, by second variation, summed by tetrahedra, without the spins' canting", "program": "dft", "known_error": "On 20 ferromagnetic metals in our tests, given their measured structures and orders, it had the measured easy direction for 16 and the anisotropy constant within a factor of two for 10, but another order can reverse its sign. r²SCAN has no unique form for spins that can tilt. On 60 random magnets with small cells, in the DFT code but with smearing, older PAW data and coarser k-meshes, the spin–orbit part in its multicollinear form, which we trust less, differed from the projected form's by a median of 21%, and had the other sign for 6."}, "notes": ["The anisotropy field is 2K/M, the magnetic hardness is √(K/μ₀M²), and the bound on the energy product is for a coercivity as large as that field.", "The anisotropy is for 0 K, and includes the dipolar energy. We haven't tested the orbital moments against measurements.", "The remaining notes are on the crystal's structure and ground state.", "r²SCAN puts the magnetic metals Cr, Fe and Co too low in energy beside many of their compounds, so one that has been made can seem unstable, most of all where that element is among its competing phases.", "r²SCAN can give a metal moments that are too large, or that the real one lacks, and can choose the wrong order."], "caution": "The crystal's structure or ground state is in some doubt; see the notes after the results.", "values": {"anisotropy_constant_MJ_per_m3": 0.33, "anisotropy_energy_meV_per_magnetic_atom": 0.053, "easy_axis": "[1 −1 0.06]", "hard_axis": "[110]", "direction_is_clear_of_the_k_point_error": true, "anisotropy_field_T": 1.6, "magnetic_hardness_parameter": 1.23, "bound_on_the_energy_product_kJ_per_m3": 54, "spin_magnetisation_T": 0.52, "orbital_moments_μB": {"spins along [1 −1 0.06]": {"Mo1": 0.002, "Mo2": 0.003, "Mo3": 0.006, "Mo4": -0.005, "Mo5": -0.005, "Mo6": 0.007, "Mo7": 0.001, "Co1": 0.083, "Co2": 0.065, "Co3": 0.091}, "spins along [1 −1 −0.46]": {"Mo1": -0.01, "Mo2": -0.013, "Mo3": 0.006, "Mo4": 0.014, "Mo5": 0.001, "Mo6": -0.004, "Mo7": -0.015, "Co1": 0.102, "Co2": 0.068, "Co3": 0.079}}}, "structure": {"cell": {"a": 4.778, "c": 51.274}, "sites": [["Mo", "3a", 0, 0, 0], ["Mo", "6c", 0, 0, 0.0834], ["Mo", "6c", 0, 0, 0.1739], ["Mo", "6c", 0, 0, 0.2259], ["Mo", "6c", 0, 0, 0.2733], ["Mo", "6c", 0, 0, 0.3259], ["Mo", "6c", 0, 0, 0.4177], ["Co", "3b", 0, 0, 0.5], ["Co", "18h", 0.1639, 0.8361, 0.627], ["Co", "18h", 0.165, 0.835, 0.1291]], "relaxed_in": "r²SCAN", "starting_structure": "a calculated one from the Materials Project"}, "ground_state": {"method": "r²SCAN", "program": "dft", "energy_above_hull_meV_per_atom": 97, "magnetic_order": "ferrimagnetic", "kind_of_order_is_decided_in_this_method": false}, "notes_on_the_results": {"notes": ["In the calculated order, spins are opposed in 2/3 of the Co2–Co2 pairs at 2.35 Å and in none of the Co3–Co3 pairs at 2.37 Å. An element's sites are numbered as they come in the structure. The real crystal's pattern can be another.", "Spin–orbit coupling is added to the collinear state by second variation. In r²SCAN the spin moments within atomic spheres are Mo3 0.23; Mo4 −0.07; Mo5 −0.09; Mo6 0.06; Mo7 0.18; Co1 1.95; Co2 1.34 and −1.05; Co3 1.72 and 1.65 μB.", "The easiest direction is [1 −1 0.06]. Spins along [1 −1 −0.46] cost 0.053 meV per magnetic atom more, and along [110], the hardest, 0.055. The barrier between the first two is K = 0.325 MJ/m³, to within about 0.013 from the k-points and how they are summed. The order has less symmetry than the crystal, and these directions are for one of its domains.", "In meV per magnetic atom, the energy along [1 −1 −0.46] less that along [1 −1 0.06] is made of +0.044 from spin–orbit coupling in second variation with smearing, +0.004 from removing the smearing and +0.004 from the dipolar fields between the atoms (without a sample's shape). Half the change in each element's spin–orbit energy is Mo +0.012, Co +0.031. That splits what two elements cause together equally between them, and would add up to the first part if second order were exact.", "Orbital moments are means over a site's atoms, projected on orthogonalised (Löwdin) atomic orbitals, in second variation, and positive where parallel to the atom's spin.", "The dipolar part is summed over the spin density of the run without spin–orbit coupling. It leaves out each atom's field on itself, taking an atom to be all the points that lie nearest to it. With touching spheres as the atoms, it would be +0.005 meV per magnetic atom, in place of +0.004.", "In its projected form, r²SCAN sees the spin density only along the direction that is being tested, so a tilt of the spins away from that direction has no exchange field. Symmetry lets the spins cant when they lie along some of these directions. The projected form leaves out the energy of that canting, which can exceed the whole anisotropy, and reverse its sign.", "The finest k-mesh has 3,456 points. The directions' energies are summed on it by tetrahedra, which have no smearing but converge more slowly with the k-mesh. The density, the spin and orbital moments and the elements' shares have a Gaussian smearing of 0.1 eV. The PAW data and the cutoff, of 561 eV, are the defaults of the DFT code.", "The remaining notes are on the crystal's structure and ground state.", "The magnetic order is undecided, since the lowest states are too close to rank with confidence.", "In its magnetic order, a distortion strains the crystal by up to 1.3% and shifts atoms by up to 0.01 Å, which is averaged out in the structure that is given."]}, "run_times": {"this_property": ["r²SCAN single point (26 atoms, 128 k-points, spin-polarised): 67 s on 16 vCPUs (Intel Xeon).", "NumPy and SciPy, dipolar sum over the spin density: 13 s on 16 vCPUs (Intel Xeon).", "r²SCAN single point with force-theorem magnetic anisotropy, continued from the converged state, 3 runs (26 atoms, 128 k-points, spin-polarised): from 2.4 min to 38 min (3,456-point k-mesh for the non-self-consistent bands) on 16 vCPUs (Intel Xeon), summing to 52 min.", "Together these used 14 vCPU-hours."]}}